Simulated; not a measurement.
{"formula": "NbV2W3", "space_group": "C2/m", "property": "orbital make-up of the electronic states", "method": {"name": "r²SCAN, with Löwdin's projections of the states", "program": "our DFT code", "known_error": "In our tests on 61 crystals, our DFT code and VASP agreed within 0.05 eV on a centre and 1 point on a share nine times in ten, but another choice of orbitals often changes a share by 10 to 60% of itself, and typically moves a centre by 0.1 eV, or by 0.3 for an early metal's d and 0.7 for a metal's p."}, "notes": ["Our DFT code projects the states on free atoms' orbitals, made orthogonal by Löwdin's method, and our own script averages over energy, so counts and shares are approximate.", "A shell's centre is the mean energy of the middle 80% of its filled states, over all its element's atoms, and its marks are the means around their 10% and 90% points. Its count includes its share of the bonds, so a formally empty shell has one too.", "Energies are from the Fermi level, and states are counted down to −17 eV. A shell may have gaps between its marks, so its centre is a mean and needn't be a level. Weight in a distant band can pull a mark far out, and the centre too.", "Densities of states are of both spins, and are converged to about 5%, except beside narrow peaks and in dips. Those at the Fermi level are averaged over about 0.1 eV, so beside a steep edge they take in its tail.", "The rest of the states lies in shells that aren't named, such as most elements' outer s, or in no orbital, as between the atoms. Most metals' empty p shells aren't projected on, so their neighbours' counts and shares take in part of that weight.", "These states are calculated without spin–orbit coupling, which would split W 5d."], "structure": {"cell": {"a": 15.937, "b": 3.135, "c": 8.801, "beta": 123.1}, "sites": [["Nb", "4i", 0.0825, 0, 0.4627], ["V", "4i", 0.2495, 0, 0.8788], ["V", "4i", 0.4114, 0, 0.2793], ["W", "4i", 0.0861, 0, 0.9574], ["W", "4i", 0.2491, 0, 0.3704], ["W", "4i", 0.4163, 0, 0.7944]], "relaxed_in": "r²SCAN", "starting_structure": "a calculated one from the Alexandria database"}, "values": {"filled_shells": {"Nb 4d": {"electrons_per_atom": 4.4, "centre_eV": -2.04, "lower_mark_eV": -4.1, "upper_mark_eV": -0.5}, "V 3d": {"electrons_per_atom": 3.9, "centre_eV": -1.34, "lower_mark_eV": -3.2, "upper_mark_eV": -0.3}, "W 5d": {"electrons_per_atom": 5.0, "centre_eV": -2.48, "lower_mark_eV": -4.6, "upper_mark_eV": -0.7}}, "states_at_the_fermi_level_per_eV_per_atom": 0.78, "mean_states_per_eV_per_atom_in_ranges_from_the_fermi_level": {"−1.5 to 0 eV": 1.33, "−0.3 to 0 eV": 1.0, "0 to 0.3 eV": 0.6, "0 to 1.5 eV": 0.53}, "shares_at_the_fermi_level_percent": {"V 3d": 44, "W 5d": 27, "Nb 4d": 13, "the rest": 15}, "states_at_the_fermi_level_per_eV_per_atom_of_its_element": {"Nb 4d": 0.63, "V 3d": 1.04, "W 5d": 0.42}}, "ground_state": {"method": "r²SCAN", "program": "our DFT code", "energy_above_hull_meV_per_atom": 58, "magnetic_order": "none"}, "notes_on_the_results": {"notes": ["Within 1.5 eV of the Fermi level the density of states, per eV and atom and averaged over about 0.1 eV, is highest (1.66) at −0.90 eV. It stays above half of that from −2.53 to −0.03 eV, which reaches beyond those 1.5 eV. Within 1.5 eV of the Fermi level it is lowest (0.40) at +0.55 eV."]}, "run_times": {"this_property": ["Our DFT code, r²SCAN single point with density of states (12 atoms, 12×12×12 k-mesh, 22×22×22 k-mesh for the density of states): 4.8 min on 16 vCPUs (AMD EPYC)."]}}